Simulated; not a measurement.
{"material": "amorphous Sc₀.₆Mg₀.₄O₁.₃ on 4H-SiC", "family": "amorphous insulators on GaN and silicon carbide", "design": {"channel": "4H-SiC", "host": "Sc", "guest": "Mg", "share": 0.4, "nitrogen": 0}, "what": "one periodic stack of amorphous Sc₀.₆Mg₀.₄O₁.₃ and 4H-SiC(0001), with two interfaces", "formula": "Mg19Sc28C120H24O73Si120", "method": "Quenched from the melt with the learned potential PET-MAD, and partly relaxed in r²SCAN with the channel's inner planes held. The barriers use this stack's line-up, HSE06 edges for the channel, and dielectric-dependent PBE0 edges for the vibrating glass. The channel is two mirrored halves, whose backs are capped with hydrogen and face each other across a gap.", "check_against_measurements": {"summary": "Barriers for holes were compared with 18 photoemission values from three groups, mostly of simple oxides on GaN. A change of insulator within one group's values was 0.63 eV off, against 1.03 eV for predicting no change, but among the metal oxides alone it was hardly better than predicting no change. Barriers for electrons failed the same check (1.6 eV off, no better than no change), and oxynitrides, the interface's own dipole and the other properties are unchecked.", "properties": {"barrier for holes": {"bar": "missed, with an error in a change of 0.63 eV, where 0.5 was allowed and predicting no change gives 1.03", "least_change_taken_as_resolved": "0.65 eV"}}, "failed": {"barrier for electrons": "an error in a change of 1.63 eV, against a bar of 0.50 and 1.60 for predicting no change"}}, "known_limit": "Against 12 measured cases on GaN and SiC, ten of this method's conduction edges were within about 0.8 eV, as often high as low. MgO's was about 3 eV too low, and that of an oxide of Al and Ti 1.5 eV too high. So a change in the barrier for electrons between insulators was no better than predicting none.", "caveats": ["By our own rule, a cell is partly crystallised if its cations' strongest Bragg peak is over half a perfect crystal's. Glassy ones have 0.15 to 0.4 of it, and some lie between.", "The hybrid's gaps of these glasses can miss those of real films by about 2 eV either way. Silica's is 9.9 eV against a measured 8.9 (Afanas'ev and Stesmans, 2000), and MgO's barriers on GaN are 2.3 eV for holes and 0.1 for electrons, against a measured 1.2 and 2.8 (Supardan and colleagues, 2019)."], "quench_ps": 14.1, "partly_crystallised": false, "strongest_bragg_peak_of_the_cations": 0.477, "barriers_ev": {"electrons": 0.543, "holes": 2.375}, "r2scan_gap_at_one_k_point_ev": 2.792, "largest_force_left_ev_angstrom": 0.068, "structure_from_learned_potential": {"lattice_angstrom": [[9.228, 5.328, 0.0], [-9.228, 5.328, 0.0], [0.0, 0.0, 45.855]], "sites_fractional": [["Si", 0.9982, 0.5018, 0.5973], ["Si", 0.1676, 0.8378, 0.5979], ["Si", 0.0003, 0.0024, 0.5996], ["Si", 0.167, 0.3353, 0.5983], ["Si", 0.3326, 0.6677, 0.5973], ["Si", 0.3314, 0.1697, 0.5984], ["Si", 0.4987, 0.5024, 0.5981], ["Si", 0.6682, 0.8368, 0.5968], ["Si", 0.4999, 0.0033, 0.5964], ["Si", 0.6679, 0.3357, 0.5987], ["Si", 0.8344, 0.6677, 0.5976], ["Si", 0.8331, 0.1673, 0.598], ["C", 0.1662, 0.6691, 0.5843], ["C", 0.3328, 0.0035, 0.5837], ["C", 0.1648, 0.1684, 0.5847], ["C", 0.3319, 0.5008, 0.584], ["C", 0.4998, 0.8344, 0.5837], ["C", 0.4999, 0.3353, 0.5849], ["C", 0.6674, 0.6684, 0.5842], ["C", 0.8351, 0.0021, 0.5842], ["C", 0.6681, 0.1692, 0.5841], ["C", 0.8333, 0.5018, 0.5836], ["C", 0.0002, 0.8363, 0.5847], ["C", 0.0001, 0.3351, 0.5845], ["Si", 0.1664, 0.6671, 0.5429], ["Si", 0.333, 0.0007, 0.5427], ["Si", 0.166, 0.1668, 0.5432], ["Si", 0.3328, 0.4998, 0.5428], ["Si", 0.4999, 0.8333, 0.5426], ["Si", 0.4999, 0.3335, 0.5433], ["Si", 0.6668, 0.6667, 0.5429], ["Si", 0.834, 0.0005, 0.5429], ["Si", 0.6671, 0.1674, 0.5429], ["Si", 0.8332, 0.5003, 0.5427], ["Si", 0.0, 0.8341, 0.5431], ["Si", 0.0, 0.3335, 0.543], ["C", 0.1667, 0.5, 0.5291], ["C", 0.3333, 0.8333, 0.5291], ["C", 0.1667, 1.0, 0.5291], ["C", 0.3333, 0.3333, 0.5291], ["C", 0.5, 0.6667, 0.5291], ["C", 0.5, 0.1667, 0.5291], ["C", 0.6667, 0.5, 0.5291], ["C", 0.8333, 0.8333, 0.5291], ["C", 0.6667, 1.0, 0.5291], ["C", 0.8333, 0.3333, 0.5291], ["C", 0.0, 0.6667, 0.5291], ["C", 0.0, 0.1667, 0.5291], ["Si", 0.1667, 0.5, 0.4878], ["Si", 0.3333, 0.8333, 0.4878], ["Si", 0.1667, 1.0, 0.4878], ["Si", 0.3333, 0.3333, 0.4878], ["Si", 0.5, 0.6667, 0.4878], ["Si", 0.5, 0.1667, 0.4878], ["Si", 0.6667, 0.5, 0.4878], ["Si", 0.8333, 0.8333, 0.4878], ["Si", 0.6667, 1.0, 0.4878], ["Si", 0.8333, 0.3333, 0.4878], ["Si", 0.0, 0.6667, 0.4878], ["Si", 0.0, 0.1667, 0.4878], ["C", 0.1667, 0.6667, 0.4741], ["C", 0.3333, 0.0, 0.4741], ["C", 0.1667, 0.1667, 0.4741], ["C", 0.3333, 0.5, 0.4741], ["C", 0.5, 0.8333, 0.4741], ["C", 0.5, 0.3333, 0.4741], ["C", 0.6667, 0.6667, 0.4741], ["C", 0.8333, 0.0, 0.4741], ["C", 0.6667, 0.1667, 0.4741], ["C", 0.8333, 0.5, 0.4741], ["C", 0.0, 0.8333, 0.4741], ["C", 0.0, 0.3333, 0.4741], ["Si", 0.1667, 0.6667, 0.4329], ["Si", 0.3333, 0.0, 0.4329], ["Si", 0.1667, 0.1667, 0.4329], ["Si", 0.3333, 0.5, 0.4329], ["Si", 0.5, 0.8333, 0.4329], ["Si", 0.5, 0.3333, 0.4329], ["Si", 0.6667, 0.6667, 0.4329], ["Si", 0.8333, 0.0, 0.4329], ["Si", 0.6667, 0.1667, 0.4329], ["Si", 0.8333, 0.5, 0.4329], ["Si", 0.0, 0.8333, 0.4329], ["Si", 0.0, 0.3333, 0.4329], ["C", 1.0, 0.5, 0.4193], ["C", 0.1667, 0.8333, 0.4193], ["C", 0.0, 0.0, 0.4193], ["C", 0.1667, 0.3333, 0.4193], ["C", 0.3333, 0.6667, 0.4193], ["C", 0.3333, 0.1667, 0.4193], ["C", 0.5, 0.5, 0.4193], ["C", 0.6667, 0.8333, 0.4193], ["C", 0.5, 1.0, 0.4193], ["C", 0.6667, 0.3333, 0.4193], ["C", 0.8333, 0.6667, 0.4193], ["C", 0.8333, 0.1667, 0.4193], ["Si", 1.0, 0.5, 0.378], ["Si", 0.1667, 0.8333, 0.378], ["Si", 0.0, 0.0, 0.378], ["Si", 0.1667, 0.3333, 0.378], ["Si", 0.3333, 0.6667, 0.378], ["Si", 0.3333, 0.1667, 0.378], ["Si", 0.5, 0.5, 0.378], ["Si", 0.6667, 0.8333, 0.378], ["Si", 0.5, 1.0, 0.378], ["Si", 0.6667, 0.3333, 0.378], ["Si", 0.8333, 0.6667, 0.378], ["Si", 0.8333, 0.1667, 0.378], ["C", 0.1667, 0.6667, 0.3642], ["C", 0.3333, 0.0, 0.3642], ["C", 0.1667, 0.1667, 0.3642], ["C", 0.3333, 0.5, 0.3642], ["C", 0.5, 0.8333, 0.3642], ["C", 0.5, 0.3333, 0.3642], ["C", 0.6667, 0.6667, 0.3642], ["C", 0.8333, 0.0, 0.3642], ["C", 0.6667, 0.1667, 0.3642], ["C", 0.8333, 0.5, 0.3642], ["C", 0.0, 0.8333, 0.3642], ["C", 0.0, 0.3333, 0.3642], ["H", 0.1667, 0.6667, 0.3409], ["H", 0.3333, 0.0, 0.3409], ["H", 0.1667, 0.1667, 0.3409], ["H", 0.3333, 0.5, 0.3409], ["H", 0.5, 0.8333, 0.3409], ["H", 0.5, 0.3333, 0.3409], ["H", 0.6667, 0.6667, 0.3409], ["H", 0.8333, 0.0, 0.3409], ["H", 0.6667, 0.1667, 0.3409], ["H", 0.8333, 0.5, 0.3409], ["H", 0.0, 0.8333, 0.3409], ["H", 0.0, 0.3333, 0.3409], ["Si", 0.0024, 0.5021, 0.9998], ["Si", 0.1676, 0.8342, 0.9993], ["Si", 0.0011, 0.0015, 0.0004], ["Si", 0.1658, 0.3343, 0.0003], ["Si", 0.333, 0.6691, 0.0006], ["Si", 0.3349, 0.1713, 0.999], ["Si", 0.502, 0.5013, 0.9997], ["Si", 0.6669, 0.8335, 0.0001], ["Si", 0.5021, 0.0029, 0.9998], ["Si", 0.666, 0.3337, 0.0003], ["Si", 0.8347, 0.6704, 0.0003], ["Si", 0.8338, 0.1691, 0.9997], ["C", 0.167, 0.6683, 0.0138], ["C", 0.3338, 0.0021, 0.0127], ["C", 0.1667, 0.1682, 0.0137], ["C", 0.334, 0.5014, 0.0133], ["C", 0.5006, 0.8345, 0.0137], ["C", 0.5011, 0.3354, 0.0139], ["C", 0.6673, 0.668, 0.0138], ["C", 0.8335, 0.0015, 0.0133], ["C", 0.6682, 0.1686, 0.0139], ["C", 0.8348, 0.5021, 0.0132], ["C", 0.0018, 0.8355, 0.0137], ["C", 0.9999, 0.3347, 0.0137], ["Si", 0.1666, 0.667, 0.055], ["Si", 0.3333, 0.0004, 0.0544], ["Si", 0.1668, 0.1669, 0.0548], ["Si", 0.3335, 0.5001, 0.0548], ["Si", 0.5001, 0.8335, 0.0549], ["Si", 0.5001, 0.3336, 0.0549], ["Si", 0.6666, 0.6667, 0.0549], ["Si", 0.8333, 0.0004, 0.0548], ["Si", 0.6669, 0.1669, 0.0549], ["Si", 0.8336, 0.5003, 0.0547], ["Si", 0.0005, 0.8338, 0.0549], ["Si", 0.9998, 0.3335, 0.0549], ["C", 0.1667, 0.5, 0.0685], ["C", 0.3333, 0.8333, 0.0685], ["C", 0.1667, 1.0, 0.0685], ["C", 0.3333, 0.3333, 0.0685], ["C", 0.5, 0.6667, 0.0685], ["C", 0.5, 0.1667, 0.0685], ["C", 0.6667, 0.5, 0.0685], ["C", 0.8333, 0.8333, 0.0685], ["C", 0.6667, 1.0, 0.0685], ["C", 0.8333, 0.3333, 0.0685], ["C", 0.0, 0.6667, 0.0685], ["C", 0.0, 0.1667, 0.0685], ["Si", 0.1667, 0.5, 0.1098], ["Si", 0.3333, 0.8333, 0.1098], ["Si", 0.1667, 1.0, 0.1098], ["Si", 0.3333, 0.3333, 0.1098], ["Si", 0.5, 0.6667, 0.1098], ["Si", 0.5, 0.1667, 0.1098], ["Si", 0.6667, 0.5, 0.1098], ["Si", 0.8333, 0.8333, 0.1098], ["Si", 0.6667, 1.0, 0.1098], ["Si", 0.8333, 0.3333, 0.1098], ["Si", 0.0, 0.6667, 0.1098], ["Si", 0.0, 0.1667, 0.1098], ["C", 0.1667, 0.6667, 0.1236], ["C", 0.3333, 0.0, 0.1236], ["C", 0.1667, 0.1667, 0.1236], ["C", 0.3333, 0.5, 0.1236], ["C", 0.5, 0.8333, 0.1236], ["C", 0.5, 0.3333, 0.1236], ["C", 0.6667, 0.6667, 0.1236], ["C", 0.8333, 0.0, 0.1236], ["C", 0.6667, 0.1667, 0.1236], ["C", 0.8333, 0.5, 0.1236], ["C", 0.0, 0.8333, 0.1236], ["C", 0.0, 0.3333, 0.1236], ["Si", 0.1667, 0.6667, 0.1647], ["Si", 0.3333, 0.0, 0.1647], ["Si", 0.1667, 0.1667, 0.1647], ["Si", 0.3333, 0.5, 0.1647], ["Si", 0.5, 0.8333, 0.1647], ["Si", 0.5, 0.3333, 0.1647], ["Si", 0.6667, 0.6667, 0.1647], ["Si", 0.8333, 0.0, 0.1647], ["Si", 0.6667, 0.1667, 0.1647], ["Si", 0.8333, 0.5, 0.1647], ["Si", 0.0, 0.8333, 0.1647], ["Si", 0.0, 0.3333, 0.1647], ["C", 1.0, 0.5, 0.1783], ["C", 0.1667, 0.8333, 0.1783], ["C", 0.0, 0.0, 0.1783], ["C", 0.1667, 0.3333, 0.1783], ["C", 0.3333, 0.6667, 0.1783], ["C", 0.3333, 0.1667, 0.1783], ["C", 0.5, 0.5, 0.1783], ["C", 0.6667, 0.8333, 0.1783], ["C", 0.5, 1.0, 0.1783], ["C", 0.6667, 0.3333, 0.1783], ["C", 0.8333, 0.6667, 0.1783], ["C", 0.8333, 0.1667, 0.1783], ["Si", 1.0, 0.5, 0.2196], ["Si", 0.1667, 0.8333, 0.2196], ["Si", 0.0, 0.0, 0.2196], ["Si", 0.1667, 0.3333, 0.2196], ["Si", 0.3333, 0.6667, 0.2196], ["Si", 0.3333, 0.1667, 0.2196], ["Si", 0.5, 0.5, 0.2196], ["Si", 0.6667, 0.8333, 0.2196], ["Si", 0.5, 1.0, 0.2196], ["Si", 0.6667, 0.3333, 0.2196], ["Si", 0.8333, 0.6667, 0.2196], ["Si", 0.8333, 0.1667, 0.2196], ["C", 0.1667, 0.6667, 0.2334], ["C", 0.3333, 0.0, 0.2334], ["C", 0.1667, 0.1667, 0.2334], ["C", 0.3333, 0.5, 0.2334], ["C", 0.5, 0.8333, 0.2334], ["C", 0.5, 0.3333, 0.2334], ["C", 0.6667, 0.6667, 0.2334], ["C", 0.8333, 0.0, 0.2334], ["C", 0.6667, 0.1667, 0.2334], ["C", 0.8333, 0.5, 0.2334], ["C", 0.0, 0.8333, 0.2334], ["C", 0.0, 0.3333, 0.2334], ["H", 0.1667, 0.6667, 0.2567], ["H", 0.3333, 0.0, 0.2567], ["H", 0.1667, 0.1667, 0.2567], ["H", 0.3333, 0.5, 0.2567], ["H", 0.5, 0.8333, 0.2567], ["H", 0.5, 0.3333, 0.2567], ["H", 0.6667, 0.6667, 0.2567], ["H", 0.8333, 0.0, 0.2567], ["H", 0.6667, 0.1667, 0.2567], ["H", 0.8333, 0.5, 0.2567], ["H", 0.0, 0.8333, 0.2567], ["H", 0.0, 0.3333, 0.2567], ["Sc", 0.5654, 0.6748, 0.7715], ["Mg", 0.4978, 0.836, 0.9431], ["O", 0.4952, 0.1732, 0.6896], ["O", 0.0021, 0.6624, 0.6817], ["O", 0.4952, 0.517, 0.6334], ["O", 0.8194, 0.6685, 0.8568], ["Sc", 0.0389, 0.1999, 0.8305], ["O", 0.6671, 0.8311, 0.964], ["O", 0.5694, 0.0716, 0.7996], ["O", 0.0053, 0.1668, 0.916], ["O", 0.8599, 0.1854, 0.8151], ["O", 0.505, 0.1813, 0.9137], ["Sc", 0.8332, 0.0043, 0.9361], ["Sc", 0.1779, 0.6823, 0.9317], ["Sc", 0.8766, 0.8615, 0.8725], ["O", 0.3495, 0.8322, 0.9085], ["O", 0.7062, 0.8762, 0.8585], ["O", 0.164, 0.337, 0.9643], ["Mg", 0.1902, 0.6032, 0.7682], ["Mg", 0.8323, 0.5045, 0.9448], ["O", 0.1609, 0.0102, 0.9106], ["Mg", 0.5023, 0.8443, 0.6521], ["O", 0.6814, 0.3452, 0.6337], ["Sc", 0.7889, 0.4901, 0.8866], ["O", 0.3447, 0.8484, 0.6827], ["O", 0.1817, 0.9925, 0.6851], ["Mg", 0.6601, 0.6637, 0.9361], ["Sc", 0.662, 0.1706, 0.71], ["Mg", 0.6778, 0.692, 0.7104], ["O", 0.6333, 0.8154, 0.7382], ["Sc", 0.2704, 0.493, 0.8173], ["O", 0.5362, 0.0117, 0.8579], ["Mg", 0.1732, 0.6819, 0.6559], ["Sc", 0.9106, 0.3431, 0.7827], ["O", 0.635, 0.5808, 0.8027], ["O", 0.1963, 0.3482, 0.8565], ["O", 0.0953, 0.4943, 0.8052], ["O", 0.342, 0.1296, 0.8603], ["O", 0.0056, 0.5023, 0.9638], ["Sc", 0.5052, 0.3586, 0.7055], ["O", 0.8333, 0.3529, 0.9151], ["O", 0.1701, 0.842, 0.6338], ["O", 0.6653, 0.3327, 0.9646], ["O", 0.8221, 0.8259, 0.6818], ["Mg", 0.7732, 0.5348, 0.8244], ["O", 0.5973, 0.2841, 0.7404], ["O", 0.8607, 0.3518, 0.6921], ["O", 0.9995, 0.0021, 0.6359], ["O", 0.5029, 0.5052, 0.9638], ["O", 0.6677, 0.524, 0.6849], ["Mg", 0.1716, 0.1724, 0.9414], ["Mg", 0.9671, 0.2564, 0.7213], ["O", 0.6697, 0.8424, 0.633], ["Mg", 0.3357, 0.5041, 0.9445], ["O", 0.3651, 0.607, 0.7809], ["O", 0.8366, 0.8363, 0.9154], ["Mg", 0.4928, 0.3335, 0.9355], ["Sc", 0.259, 0.927, 0.7186], ["Sc", 0.9948, 0.3335, 0.6586], ["O", 0.3237, 0.342, 0.9119], ["O", 0.1696, 0.3388, 0.6349], ["Sc", 0.6743, 0.0092, 0.8271], ["Sc", 0.3419, 0.5018, 0.6639], ["O", 0.1905, 0.7299, 0.7369], ["Mg", 0.6676, 0.9831, 0.7639], ["O", 0.3326, 0.6702, 0.6334], ["Sc", 0.2041, 0.1709, 0.8805], ["O", 0.6744, 0.5034, 0.9171], ["Mg", 0.6193, 0.7054, 0.8327], ["Mg", 0.0019, 0.8354, 0.6624], ["O", 0.836, 0.6756, 0.9644], ["Mg", 0.2685, 0.1898, 0.7811], ["Sc", 0.8115, 0.4921, 0.6621], ["O", 0.3356, 0.1892, 0.9641], ["O", 0.4878, 0.6681, 0.9137], ["Sc", 0.33, 0.5061, 0.8863], ["O", 0.3277, 0.3408, 0.6882], ["O", 0.1821, 0.5071, 0.9148], ["O", 0.9972, 0.5024, 0.6336], ["O", 0.1629, 0.5124, 0.6819], ["O", 0.6529, 0.8556, 0.7985], ["O", 0.319, 0.1644, 0.6339], ["O", 0.1586, 0.8219, 0.9635], ["Sc", 0.6494, 0.1677, 0.934], ["O", 0.6519, 0.994, 0.6866], ["O", 0.9963, 0.1763, 0.6849], ["Sc", 0.054, 0.5601, 0.7113], ["O", 0.5087, 0.6844, 0.6828], ["O", 0.8344, 0.666, 0.6338], ["O", 0.4952, 0.9996, 0.6318], ["O", 0.8379, 0.1722, 0.9634], ["O", 0.1769, 0.2805, 0.7983], ["O", 0.03, 0.0407, 0.8533], ["Sc", 0.5269, 0.8505, 0.8835], ["Sc", 0.5177, 0.1819, 0.8376], ["O", 0.8439, 0.1656, 0.6338], ["O", 0.3313, 0.6719, 0.9644], ["Sc", 0.0126, 0.8404, 0.9358], ["O", 0.0023, 0.0012, 0.9642], ["O", 0.2732, 0.0543, 0.7535], ["O", 0.6555, 0.9864, 0.916], ["O", 0.5768, 0.5321, 0.7413], ["O", 0.8003, 0.1708, 0.747], ["O", 0.5143, 0.0043, 0.9647], ["Sc", 0.3619, 0.0331, 0.6586], ["Mg", 0.6677, 0.6715, 0.6539], ["O", 0.0454, 0.431, 0.7459], ["Sc", 0.6284, 0.4299, 0.7722], ["Sc", 0.8281, 0.9985, 0.6645], ["Sc", 0.4928, 0.8303, 0.71], ["O", 0.8112, 0.4555, 0.7887], ["O", 0.6853, 0.3676, 0.8511], ["Sc", 0.0003, 0.3384, 0.9327], ["Sc", 0.4754, 0.1111, 0.7668], ["Mg", 0.3503, 0.0137, 0.8957], ["O", 0.9917, 0.6623, 0.9148], ["Mg", 0.174, 0.1668, 0.6651], ["O", 0.4964, 0.9847, 0.7369], ["O", 0.4218, 0.6347, 0.8501], ["O", 0.4648, 0.2583, 0.7956]]}, "structure_after_r2scan": {"lattice_angstrom": [[9.228, 5.328, 0.0], [-9.228, 5.328, 0.0], [0.0, 0.0, 45.855]], "sites_fractional": [["Si", 0.9976, 0.4987, 0.5973], ["Si", 0.1668, 0.8343, 0.5978], ["Si", 0.9996, 0.9991, 0.5993], ["Si", 0.1666, 0.3323, 0.5979], ["Si", 0.3321, 0.6646, 0.5971], ["Si", 0.3309, 0.1664, 0.5982], ["Si", 0.4982, 0.4993, 0.5977], ["Si", 0.6675, 0.8337, 0.5967], ["Si", 0.4992, 0.0003, 0.5964], ["Si", 0.6671, 0.3329, 0.5983], ["Si", 0.8341, 0.6648, 0.5975], ["Si", 0.832, 0.1639, 0.5978], ["C", 0.1657, 0.6662, 0.5843], ["C", 0.3323, 0.0006, 0.5838], ["C", 0.1645, 0.1656, 0.5845], ["C", 0.3316, 0.4984, 0.5838], ["C", 0.4994, 0.832, 0.5837], ["C", 0.4992, 0.3326, 0.5848], ["C", 0.6671, 0.6659, 0.5842], ["C", 0.8343, 0.9993, 0.5841], ["C", 0.6672, 0.1664, 0.5841], ["C", 0.833, 0.4994, 0.5836], ["C", 0.9998, 0.8335, 0.5846], ["C", 0.9994, 0.3324, 0.5845], ["Si", 0.1663, 0.6666, 0.5429], ["Si", 0.3329, 0.0002, 0.5428], ["Si", 0.166, 0.1662, 0.5431], ["Si", 0.3327, 0.4994, 0.5427], ["Si", 0.4998, 0.8329, 0.5426], ["Si", 0.4998, 0.333, 0.5432], ["Si", 0.6668, 0.6663, 0.5429], ["Si", 0.8339, 0.9999, 0.5429], ["Si", 0.6669, 0.1668, 0.5429], ["Si", 0.8332, 0.4999, 0.5427], ["Si", 0.9999, 0.8336, 0.5431], ["Si", 0.9999, 0.3331, 0.543], ["C", 0.1667, 0.5, 0.5291], ["C", 0.3333, 0.8333, 0.5291], ["C", 0.1667, 1.0, 0.5291], ["C", 0.3333, 0.3333, 0.5291], ["C", 0.5, 0.6667, 0.5291], ["C", 0.5, 0.1667, 0.5291], ["C", 0.6667, 0.5, 0.5291], ["C", 0.8333, 0.8333, 0.5291], ["C", 0.6667, 1.0, 0.5291], ["C", 0.8333, 0.3333, 0.5291], ["C", 0.0, 0.6667, 0.5291], ["C", 0.0, 0.1667, 0.5291], ["Si", 0.1667, 0.5, 0.4878], ["Si", 0.3333, 0.8333, 0.4878], ["Si", 0.1667, 1.0, 0.4878], ["Si", 0.3333, 0.3333, 0.4878], ["Si", 0.5, 0.6667, 0.4878], ["Si", 0.5, 0.1667, 0.4878], ["Si", 0.6667, 0.5, 0.4878], ["Si", 0.8333, 0.8333, 0.4878], ["Si", 0.6667, 1.0, 0.4878], ["Si", 0.8333, 0.3333, 0.4878], ["Si", 0.0, 0.6667, 0.4878], ["Si", 0.0, 0.1667, 0.4878], ["C", 0.1667, 0.6667, 0.4741], ["C", 0.3333, 0.0, 0.4741], ["C", 0.1667, 0.1667, 0.4741], ["C", 0.3333, 0.5, 0.4741], ["C", 0.5, 0.8333, 0.4741], ["C", 0.5, 0.3333, 0.4741], ["C", 0.6667, 0.6667, 0.4741], ["C", 0.8333, 0.0, 0.4741], ["C", 0.6667, 0.1667, 0.4741], ["C", 0.8333, 0.5, 0.4741], ["C", 0.0, 0.8333, 0.4741], ["C", 0.0, 0.3333, 0.4741], ["Si", 0.1667, 0.6667, 0.4329], ["Si", 0.3333, 0.0, 0.4329], ["Si", 0.1667, 0.1667, 0.4329], ["Si", 0.3333, 0.5, 0.4329], ["Si", 0.5, 0.8333, 0.4329], ["Si", 0.5, 0.3333, 0.4329], ["Si", 0.6667, 0.6667, 0.4329], ["Si", 0.8333, 0.0, 0.4329], ["Si", 0.6667, 0.1667, 0.4329], ["Si", 0.8333, 0.5, 0.4329], ["Si", 0.0, 0.8333, 0.4329], ["Si", 0.0, 0.3333, 0.4329], ["C", 1.0, 0.5, 0.4193], ["C", 0.1667, 0.8333, 0.4193], ["C", 0.0, 0.0, 0.4193], ["C", 0.1667, 0.3333, 0.4193], ["C", 0.3333, 0.6667, 0.4193], ["C", 0.3333, 0.1667, 0.4193], ["C", 0.5, 0.5, 0.4193], ["C", 0.6667, 0.8333, 0.4193], ["C", 0.5, 1.0, 0.4193], ["C", 0.6667, 0.3333, 0.4193], ["C", 0.8333, 0.6667, 0.4193], ["C", 0.8333, 0.1667, 0.4193], ["Si", 1.0, 0.5, 0.378], ["Si", 0.1667, 0.8333, 0.378], ["Si", 0.0, 0.0, 0.378], ["Si", 0.1667, 0.3333, 0.378], ["Si", 0.3333, 0.6667, 0.378], ["Si", 0.3333, 0.1667, 0.378], ["Si", 0.5, 0.5, 0.378], ["Si", 0.6667, 0.8333, 0.378], ["Si", 0.5, 1.0, 0.378], ["Si", 0.6667, 0.3333, 0.378], ["Si", 0.8333, 0.6667, 0.378], ["Si", 0.8333, 0.1667, 0.378], ["C", 0.1667, 0.6667, 0.3642], ["C", 0.3333, 0.0, 0.3642], ["C", 0.1667, 0.1667, 0.3642], ["C", 0.3333, 0.5, 0.3642], ["C", 0.5, 0.8333, 0.3642], ["C", 0.5, 0.3333, 0.3642], ["C", 0.6667, 0.6667, 0.3642], ["C", 0.8333, 0.0, 0.3642], ["C", 0.6667, 0.1667, 0.3642], ["C", 0.8333, 0.5, 0.3642], ["C", 0.0, 0.8333, 0.3642], ["C", 0.0, 0.3333, 0.3642], ["H", 0.1667, 0.6667, 0.3409], ["H", 0.3333, 0.0, 0.3409], ["H", 0.1667, 0.1667, 0.3409], ["H", 0.3333, 0.5, 0.3409], ["H", 0.5, 0.8333, 0.3409], ["H", 0.5, 0.3333, 0.3409], ["H", 0.6667, 0.6667, 0.3409], ["H", 0.8333, 0.0, 0.3409], ["H", 0.6667, 0.1667, 0.3409], ["H", 0.8333, 0.5, 0.3409], ["H", 0.0, 0.8333, 0.3409], ["H", 0.0, 0.3333, 0.3409], ["Si", 0.0019, 0.5004, 0.9998], ["Si", 0.1671, 0.8325, 0.9994], ["Si", 0.0005, 0.9997, 0.0005], ["Si", 0.1654, 0.3328, 0.0003], ["Si", 0.3323, 0.6675, 0.0007], ["Si", 0.3345, 0.1696, 0.9991], ["Si", 0.5013, 0.4996, 0.9998], ["Si", 0.6662, 0.8317, 0.0001], ["Si", 0.5013, 0.0013, 0.9998], ["Si", 0.6653, 0.332, 0.0003], ["Si", 0.8336, 0.6683, 0.0002], ["Si", 0.8332, 0.1674, 0.9997], ["C", 0.1665, 0.6668, 0.0138], ["C", 0.3334, 0.0008, 0.0126], ["C", 0.1663, 0.1668, 0.0136], ["C", 0.3335, 0.5001, 0.0133], ["C", 0.5001, 0.8332, 0.0136], ["C", 0.5006, 0.3339, 0.0138], ["C", 0.6667, 0.6664, 0.0137], ["C", 0.833, 0.0001, 0.0131], ["C", 0.6676, 0.1672, 0.0138], ["C", 0.8342, 0.5005, 0.0131], ["C", 0.0011, 0.8338, 0.0136], ["C", 0.9995, 0.3333, 0.0135], ["Si", 0.1665, 0.6667, 0.0549], ["Si", 0.3332, 0.0001, 0.0543], ["Si", 0.1666, 0.1666, 0.0548], ["Si", 0.3334, 0.4999, 0.0547], ["Si", 0.5, 0.8332, 0.0548], ["Si", 0.5, 0.3333, 0.0548], ["Si", 0.6665, 0.6664, 0.0549], ["Si", 0.8331, 0.0, 0.0547], ["Si", 0.6669, 0.1667, 0.0548], ["Si", 0.8335, 0.5, 0.0546], ["Si", 0.0004, 0.8334, 0.0548], ["Si", 0.9996, 0.3332, 0.0548], ["C", 0.1667, 0.5, 0.0685], ["C", 0.3333, 0.8333, 0.0685], ["C", 0.1667, 1.0, 0.0685], ["C", 0.3333, 0.3333, 0.0685], ["C", 0.5, 0.6667, 0.0685], ["C", 0.5, 0.1667, 0.0685], ["C", 0.6667, 0.5, 0.0685], ["C", 0.8333, 0.8333, 0.0685], ["C", 0.6667, 1.0, 0.0685], ["C", 0.8333, 0.3333, 0.0685], ["C", 0.0, 0.6667, 0.0685], ["C", 0.0, 0.1667, 0.0685], ["Si", 0.1667, 0.5, 0.1098], ["Si", 0.3333, 0.8333, 0.1098], ["Si", 0.1667, 1.0, 0.1098], ["Si", 0.3333, 0.3333, 0.1098], ["Si", 0.5, 0.6667, 0.1098], ["Si", 0.5, 0.1667, 0.1098], ["Si", 0.6667, 0.5, 0.1098], ["Si", 0.8333, 0.8333, 0.1098], ["Si", 0.6667, 1.0, 0.1098], ["Si", 0.8333, 0.3333, 0.1098], ["Si", 0.0, 0.6667, 0.1098], ["Si", 0.0, 0.1667, 0.1098], ["C", 0.1667, 0.6667, 0.1236], ["C", 0.3333, 0.0, 0.1236], ["C", 0.1667, 0.1667, 0.1236], ["C", 0.3333, 0.5, 0.1236], ["C", 0.5, 0.8333, 0.1236], ["C", 0.5, 0.3333, 0.1236], ["C", 0.6667, 0.6667, 0.1236], ["C", 0.8333, 0.0, 0.1236], ["C", 0.6667, 0.1667, 0.1236], ["C", 0.8333, 0.5, 0.1236], ["C", 0.0, 0.8333, 0.1236], ["C", 0.0, 0.3333, 0.1236], ["Si", 0.1667, 0.6667, 0.1647], ["Si", 0.3333, 0.0, 0.1647], ["Si", 0.1667, 0.1667, 0.1647], ["Si", 0.3333, 0.5, 0.1647], ["Si", 0.5, 0.8333, 0.1647], ["Si", 0.5, 0.3333, 0.1647], ["Si", 0.6667, 0.6667, 0.1647], ["Si", 0.8333, 0.0, 0.1647], ["Si", 0.6667, 0.1667, 0.1647], ["Si", 0.8333, 0.5, 0.1647], ["Si", 0.0, 0.8333, 0.1647], ["Si", 0.0, 0.3333, 0.1647], ["C", 1.0, 0.5, 0.1783], ["C", 0.1667, 0.8333, 0.1783], ["C", 0.0, 0.0, 0.1783], ["C", 0.1667, 0.3333, 0.1783], ["C", 0.3333, 0.6667, 0.1783], ["C", 0.3333, 0.1667, 0.1783], ["C", 0.5, 0.5, 0.1783], ["C", 0.6667, 0.8333, 0.1783], ["C", 0.5, 1.0, 0.1783], ["C", 0.6667, 0.3333, 0.1783], ["C", 0.8333, 0.6667, 0.1783], ["C", 0.8333, 0.1667, 0.1783], ["Si", 1.0, 0.5, 0.2196], ["Si", 0.1667, 0.8333, 0.2196], ["Si", 0.0, 0.0, 0.2196], ["Si", 0.1667, 0.3333, 0.2196], ["Si", 0.3333, 0.6667, 0.2196], ["Si", 0.3333, 0.1667, 0.2196], ["Si", 0.5, 0.5, 0.2196], ["Si", 0.6667, 0.8333, 0.2196], ["Si", 0.5, 1.0, 0.2196], ["Si", 0.6667, 0.3333, 0.2196], ["Si", 0.8333, 0.6667, 0.2196], ["Si", 0.8333, 0.1667, 0.2196], ["C", 0.1667, 0.6667, 0.2334], ["C", 0.3333, 0.0, 0.2334], ["C", 0.1667, 0.1667, 0.2334], ["C", 0.3333, 0.5, 0.2334], ["C", 0.5, 0.8333, 0.2334], ["C", 0.5, 0.3333, 0.2334], ["C", 0.6667, 0.6667, 0.2334], ["C", 0.8333, 0.0, 0.2334], ["C", 0.6667, 0.1667, 0.2334], ["C", 0.8333, 0.5, 0.2334], ["C", 0.0, 0.8333, 0.2334], ["C", 0.0, 0.3333, 0.2334], ["H", 0.1667, 0.6667, 0.2567], ["H", 0.3333, 0.0, 0.2567], ["H", 0.1667, 0.1667, 0.2567], ["H", 0.3333, 0.5, 0.2567], ["H", 0.5, 0.8333, 0.2567], ["H", 0.5, 0.3333, 0.2567], ["H", 0.6667, 0.6667, 0.2567], ["H", 0.8333, 0.0, 0.2567], ["H", 0.6667, 0.1667, 0.2567], ["H", 0.8333, 0.5, 0.2567], ["H", 0.0, 0.8333, 0.2567], ["H", 0.0, 0.3333, 0.2567], ["Sc", 0.5587, 0.6552, 0.7717], ["Mg", 0.4962, 0.8328, 0.9435], ["O", 0.5008, 0.1718, 0.6875], ["O", 0.0024, 0.6562, 0.6825], ["O", 0.4949, 0.5117, 0.6331], ["O", 0.8053, 0.653, 0.8558], ["Sc", 0.0286, 0.1881, 0.8315], ["O", 0.6658, 0.8284, 0.964], ["O", 0.5614, 0.0391, 0.7966], ["O", 0.0041, 0.1629, 0.9161], ["O", 0.8488, 0.1623, 0.814], ["O", 0.5068, 0.1793, 0.9133], ["Sc", 0.8325, 0.0002, 0.9364], ["Sc", 0.1757, 0.6779, 0.9322], ["Sc", 0.8689, 0.8474, 0.8725], ["O", 0.3483, 0.8286, 0.9091], ["O", 0.6979, 0.8599, 0.8588], ["O", 0.1636, 0.3347, 0.9642], ["Mg", 0.182, 0.5772, 0.7678], ["Mg", 0.8318, 0.5021, 0.9445], ["O", 0.1591, 0.006, 0.9115], ["Mg", 0.5008, 0.8379, 0.652], ["O", 0.6802, 0.3411, 0.6334], ["Sc", 0.7803, 0.4762, 0.8866], ["O", 0.3398, 0.8385, 0.6824], ["O", 0.1798, 0.9846, 0.6853], ["Mg", 0.6585, 0.6597, 0.9365], ["Sc", 0.6547, 0.1562, 0.7092], ["Mg", 0.6745, 0.6821, 0.7104], ["O", 0.6212, 0.7983, 0.7386], ["Sc", 0.2664, 0.4706, 0.8171], ["O", 0.5294, 0.996, 0.8565], ["Mg", 0.1716, 0.6749, 0.6559], ["Sc", 0.8985, 0.3201, 0.7821], ["O", 0.6208, 0.5542, 0.8031], ["O", 0.1871, 0.3351, 0.8574], ["O", 0.0859, 0.4649, 0.805], ["O", 0.335, 0.1157, 0.8608], ["O", 0.0047, 0.4997, 0.9636], ["Sc", 0.5035, 0.3493, 0.7049], ["O", 0.8327, 0.3491, 0.9149], ["O", 0.1681, 0.8354, 0.6338], ["O", 0.6649, 0.3304, 0.9644], ["O", 0.8206, 0.8187, 0.682], ["Mg", 0.7633, 0.5142, 0.8241], ["O", 0.5836, 0.2633, 0.7403], ["O", 0.8577, 0.3423, 0.6918], ["O", 0.9978, 0.9964, 0.6357], ["O", 0.5016, 0.5023, 0.9638], ["O", 0.6669, 0.5167, 0.6849], ["Mg", 0.1706, 0.1689, 0.9418], ["Mg", 0.9586, 0.2364, 0.7213], ["O", 0.6683, 0.8362, 0.6329], ["Mg", 0.3352, 0.5017, 0.9444], ["O", 0.3565, 0.5817, 0.7805], ["O", 0.834, 0.8314, 0.9155], ["Mg", 0.4916, 0.3293, 0.9358], ["Sc", 0.2456, 0.9027, 0.7183], ["Sc", 0.9935, 0.3258, 0.6581], ["O", 0.3221, 0.3357, 0.9118], ["O", 0.1682, 0.3338, 0.6345], ["Sc", 0.6646, 0.9859, 0.8263], ["Sc", 0.3399, 0.4934, 0.663], ["O", 0.1864, 0.7081, 0.7369], ["Mg", 0.6571, 0.9648, 0.7643], ["O", 0.3315, 0.6647, 0.6333], ["Sc", 0.1982, 0.1613, 0.8808], ["O", 0.6716, 0.4992, 0.9168], ["Mg", 0.6168, 0.6841, 0.8337], ["Mg", 0.0004, 0.828, 0.6621], ["O", 0.8339, 0.6718, 0.9643], ["Mg", 0.2533, 0.154, 0.7838], ["Sc", 0.8103, 0.4858, 0.6616], ["O", 0.3348, 0.1858, 0.9641], ["O", 0.4856, 0.6628, 0.9134], ["Sc", 0.325, 0.4962, 0.8863], ["O", 0.3269, 0.3328, 0.6875], ["O", 0.1803, 0.503, 0.9148], ["O", 0.996, 0.4972, 0.6337], ["O", 0.1615, 0.5039, 0.6815], ["O", 0.6505, 0.8321, 0.7988], ["O", 0.3173, 0.1576, 0.6337], ["O", 0.1573, 0.8187, 0.9635], ["Sc", 0.6491, 0.1645, 0.9345], ["O", 0.6468, 0.981, 0.6863], ["O", 0.9939, 0.1674, 0.6845], ["Sc", 0.0463, 0.5418, 0.7109], ["O", 0.5065, 0.6745, 0.6824], ["O", 0.8341, 0.6613, 0.6338], ["O", 0.4926, 0.9931, 0.6318], ["O", 0.8366, 0.1694, 0.9632], ["O", 0.1705, 0.255, 0.8], ["O", 0.0221, 0.0288, 0.8541], ["Sc", 0.526, 0.8447, 0.8844], ["Sc", 0.5093, 0.1647, 0.8383], ["O", 0.8421, 0.1598, 0.6337], ["O", 0.3299, 0.6687, 0.9644], ["Sc", 0.01, 0.8356, 0.9364], ["O", 0.0007, 0.9981, 0.9642], ["O", 0.2571, 0.0237, 0.7548], ["O", 0.6549, 0.9833, 0.9159], ["O", 0.5775, 0.5187, 0.7413], ["O", 0.7903, 0.1511, 0.7466], ["O", 0.5133, 0.0017, 0.9646], ["Sc", 0.3588, 0.026, 0.6584], ["Mg", 0.6662, 0.6642, 0.6538], ["O", 0.0348, 0.41, 0.7455], ["Sc", 0.6151, 0.4061, 0.7724], ["Sc", 0.8254, 0.9897, 0.664], ["Sc", 0.4848, 0.8147, 0.7096], ["O", 0.8, 0.4339, 0.7884], ["O", 0.6786, 0.3508, 0.8513], ["Sc", 0.9998, 0.3347, 0.9331], ["Sc", 0.4631, 0.0873, 0.7661], ["Mg", 0.3457, 0.009, 0.8977], ["O", 0.9905, 0.6595, 0.9148], ["Mg", 0.1716, 0.1584, 0.6647], ["O", 0.4828, 0.9698, 0.7345], ["O", 0.4164, 0.6126, 0.8493], ["O", 0.4543, 0.2303, 0.7964]]}, "definitions": "The barrier for holes is the channel's valence edge less the insulator's, and that for electrons is the insulator's conduction edge less the channel's. By our own rule, the glass's valence edge passes over one filled level for every 20 anions, which in oxides usually puts it 0.2 to 0.7 eV under the highest, and with nitrogen can put it further. Its conduction edge passes over up to as many empty levels that are spread over fewer than ten atoms.", "run_times": ["r²SCAN and HSE06 on the channel's crystal (8 atoms): 8 s on 16 vCPUs (Intel Xeon).", "melt, quench and vibrations of the glass with PET-MAD, 6 runs (115 atoms): 2,374 to 2,617 s each on 4 vCPUs (AMD EPYC).", "r²SCAN relaxation of the glass in the DFT code, 6 runs (115 atoms): 91 to 563 s each on 16 vCPUs (AMD EPYC, Intel Xeon).", "levels of the glass in the DFT code, once with HSE06 and twice with dielectric-dependent PBE0, 6 runs (115 atoms): 310 to 725 s each on 16 vCPUs (AMD EPYC, Intel Xeon).", "melt and quench of the insulator on the channel with PET-MAD, 10 runs (288 atoms): 724 to 2,003 s each on 16 vCPUs (AMD EPYC, Intel Xeon).", "r²SCAN relaxation of the stack in the DFT code, 10 runs (384 atoms): 183 to 628 s each on 16 vCPUs (AMD EPYC, Intel Xeon)."]}